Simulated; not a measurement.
{"series": "dissociative adsorption, as the site changes (reaction: Ge₂H₆(g) → GeH₃* + GeH₃*; crystal: Ge; face: (001)-2×1; cover of the other sites: H; site's atoms: Ge and Sn)", "what_changes": "the site", "about": "These values are gathered from the members' own records, and the series may have further members that aren't given here. A pair of members is compared in the methods that have both. The methods disagree on it if two put it in opposite orders, each by more than any stated margin, and it's otherwise too close to tell if one is within that margin. Signs are counted likewise. A percentage is null where the mean size is within the margin. Agreement between methods doesn't show that they're right.", "quantities": [{"quantity": "the adsorption energy, in eV", "methods_and_checks": ["Plane-wave PAW DFT on slabs in the DFT code, with no zero-point terms. A learned potential proposed the structures, r²SCAN+rVV10 converged them, and any other method is a single point on those. This sort of step missed our check against measurements. Against 3 measured activation energies of hydrides' and HCl's sticking on Si(001) and Ge(001), with zero-point terms added and the lowest of our mechanisms for each, r²SCAN+rVV10 was off by 0.33 eV on average (98% of their mean size), and too low in each. On the same structures the error was 0.26 eV (77%) in HSE06-D3(BJ), 0.21 eV (62%) in rev-vdW-DF2, 0.19 eV (57%) in RPBE. An apparent activation energy of sticking is only a rough measure of the saddle's energy from the gas. RPBE has no dispersion term, so can put a state that dispersion binds, as it does a large adsorbed molecule, far too high. The methods' agreement is therefore also counted without it. A value “on a cluster” is a hybrid's on the slab, corrected to the named method on a cluster that is cut from it, and so isn't independent of that hybrid's."], "members": [{"member": "at neighbouring atoms of two dimers in one row (bare Ge and bare Sn)", "note": "Its own record lists a doubt.", "r²SCAN+rVV10": -0.56, "HSE06-D3(BJ)": -0.72, "rev-vdW-DF2": -0.46, "RPBE": 0.16, "ωB97M-V on a cluster": -0.65}, {"member": "at the two atoms of one dimer (bare Ge and bare Sn)", "note": "Its own record lists a doubt.", "r²SCAN+rVV10": -0.57, "HSE06-D3(BJ)": -0.75, "rev-vdW-DF2": -0.49, "RPBE": 0.26, "ωB97M-V on a cluster": -0.67}], "agreement": {"margin": 0.03, "all methods but RPBE and ωB97M-V on a cluster": {"on_each_member's_sign": {"agree": 2, "disagree": 0}, "on_each_pair's_order": {"agree": 0, "disagree": 0, "too_close_to_tell": 1}}, "all methods": {"on_each_member's_sign": {"agree": 0, "disagree": 2}, "on_each_pair's_order": {"agree": 0, "disagree": 0, "too_close_to_tell": 1}}, "HSE06-D3(BJ) against r²SCAN+rVV10": {"on_each_member's_sign": {"agree": 2, "disagree": 0}, "on_each_pair's_order": {"agree": 0, "disagree": 0, "too_close_to_tell": 1}, "mean_difference": -0.17, "mean_absolute_difference_as_percent_of_the_mean_size": 30.1, "mean_absolute_difference_in_changes_between_members_as_percent_of_their_mean_size": null}, "rev-vdW-DF2 against r²SCAN+rVV10": {"on_each_member's_sign": {"agree": 2, "disagree": 0}, "on_each_pair's_order": {"agree": 0, "disagree": 0, "too_close_to_tell": 1}, "mean_difference": 0.09, "mean_absolute_difference_as_percent_of_the_mean_size": 15.9, "mean_absolute_difference_in_changes_between_members_as_percent_of_their_mean_size": null}, "RPBE against r²SCAN+rVV10": {"on_each_member's_sign": {"agree": 0, "disagree": 2}, "on_each_pair's_order": {"agree": 0, "disagree": 0, "too_close_to_tell": 1}, "mean_difference": 0.775, "mean_absolute_difference_as_percent_of_the_mean_size": 137.2, "mean_absolute_difference_in_changes_between_members_as_percent_of_their_mean_size": null}, "ωB97M-V on a cluster against r²SCAN+rVV10": {"on_each_member's_sign": {"agree": 2, "disagree": 0}, "on_each_pair's_order": {"agree": 0, "disagree": 0, "too_close_to_tell": 1}, "mean_difference": -0.095, "mean_absolute_difference_as_percent_of_the_mean_size": 16.8, "mean_absolute_difference_in_changes_between_members_as_percent_of_their_mean_size": null}}}, {"quantity": "the reaction energy, in eV", "methods_and_checks": ["Plane-wave PAW DFT on slabs in the DFT code, with no zero-point terms. A learned potential proposed the structures, r²SCAN+rVV10 converged them, and any other method is a single point on those. This sort of step missed our check against measurements. Against 3 measured activation energies of hydrides' and HCl's sticking on Si(001) and Ge(001), with zero-point terms added and the lowest of our mechanisms for each, r²SCAN+rVV10 was off by 0.33 eV on average (98% of their mean size), and too low in each. On the same structures the error was 0.26 eV (77%) in HSE06-D3(BJ), 0.21 eV (62%) in rev-vdW-DF2, 0.19 eV (57%) in RPBE. An apparent activation energy of sticking is only a rough measure of the saddle's energy from the gas. RPBE has no dispersion term, so can put a state that dispersion binds, as it does a large adsorbed molecule, far too high. The methods' agreement is therefore also counted without it. A value “on a cluster” is a hybrid's on the slab, corrected to the named method on a cluster that is cut from it, and so isn't independent of that hybrid's."], "members": [{"member": "at neighbouring atoms of two dimers in one row (bare Ge and bare Sn)", "note": "Its own record lists a doubt.", "r²SCAN+rVV10": -2.05, "HSE06-D3(BJ)": -2.28, "rev-vdW-DF2": -1.65, "RPBE": -1.11, "ωB97M-V on a cluster": -2.27}, {"member": "at the two atoms of one dimer (bare Ge and bare Sn)", "note": "Its own record lists a doubt.", "r²SCAN+rVV10": -1.86, "HSE06-D3(BJ)": -2.07, "rev-vdW-DF2": -1.48, "RPBE": -0.97}], "agreement": {"margin": 0.03, "all methods but RPBE and ωB97M-V on a cluster": {"on_each_member's_sign": {"agree": 2, "disagree": 0}, "on_each_pair's_order": {"agree": 1, "disagree": 0}}, "all methods": {"on_each_member's_sign": {"agree": 2, "disagree": 0}, "on_each_pair's_order": {"agree": 1, "disagree": 0}}, "HSE06-D3(BJ) against r²SCAN+rVV10": {"on_each_member's_sign": {"agree": 2, "disagree": 0}, "on_each_pair's_order": {"agree": 1, "disagree": 0}, "mean_difference": -0.22, "mean_absolute_difference_as_percent_of_the_mean_size": 11.3, "mean_absolute_difference_in_changes_between_members_as_percent_of_their_mean_size": 10.5}, "rev-vdW-DF2 against r²SCAN+rVV10": {"on_each_member's_sign": {"agree": 2, "disagree": 0}, "on_each_pair's_order": {"agree": 1, "disagree": 0}, "mean_difference": 0.39, "mean_absolute_difference_as_percent_of_the_mean_size": 19.9, "mean_absolute_difference_in_changes_between_members_as_percent_of_their_mean_size": 10.5}, "RPBE against r²SCAN+rVV10": {"on_each_member's_sign": {"agree": 2, "disagree": 0}, "on_each_pair's_order": {"agree": 1, "disagree": 0}, "mean_difference": 0.915, "mean_absolute_difference_as_percent_of_the_mean_size": 46.8, "mean_absolute_difference_in_changes_between_members_as_percent_of_their_mean_size": 26.3}}}]}